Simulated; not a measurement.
{"formula": "Ag2CdSnS4", "space_group": "Pc", "property": "point defect", "of": {"defect": "Sb on Sn's site"}, "method": {"name": "HSE06 supercell at one k-point, with the atoms held where r²SCAN+rVV10 left them after a search in PBEsol, and corrected for its size", "program": "VASP 6.6.1, with our DFT code for the band gap and the permittivities, and pydefect 0.10.1 for the correction"}, "notes": ["Charges from +1 to −1 were calculated, in a supercell of 48 atoms whose images lie 9.7 Å apart. There, at one mean-value k-point, away from Γ, VASP relaxed twelve defect structures with PBEsol, and then, with r²SCAN+rVV10, the best at each charge that the defect held. A relaxation stops, often at its first step in the second functional, once it is predicted to gain under 4 meV more in the first or 8 meV in the second, and that gain is counted. One that runs out of steps may have up to 50 meV left. The size correction (after Kumagai and Oba) uses a static permittivity of 9.1 to 9.5 by axis.", "Only the nearest neighbours are listed, so longer bonds may be left out.", "The remaining notes are on the crystal's structure and ground state.", "r²SCAN+rVV10 puts Cu's and Ag's filled d levels too high, so such a compound's gap is typically 0.6 to 1.1 eV too narrow, and can close."], "values": {"host_band_gap_eV": 1.58, "stable_charges": [1, -1], "further_charges_may_be_stable": true, "transition_levels": [{"charges": "+1/-1", "above_valence_band_eV": 1.2, "below_conduction_band_eV": 0.38}]}, "structure": {"cell": {"a": 6.73, "b": 7.037, "c": 10.608, "beta": 129.5}, "sites": [["Ag", "2a", 0, 0.1566, 0], ["Ag", "2a", 0.2629, 0.3293, 0.7515], ["Cd", "2a", 0.7474, 0.324, 0.2448], ["Sn", "2a", 0.4981, 0.1742, 0.4981], ["S", "2a", 0.1353, 0.3306, 0.2552], ["S", "2a", 0.3736, 0.1474, 0.9961], ["S", "2a", 0.6271, 0.3324, 0.7421], ["S", "2a", 0.8579, 0.1781, 0.5]], "relaxed_in": "r²SCAN+rVV10", "starting_structure": "a calculated one from the Open Quantum Materials Database"}, "ground_state": {"method": "r²SCAN+rVV10", "program": "our DFT code", "energy_above_hull_meV_per_atom": 6, "magnetic_order": "none"}, "notes_on_the_results": {"notes": ["VASP then ran HSE06 on three of the defect's structures and on the perfect cell, with the atoms held. Those are the states that were stable in r²SCAN or might become so, and the hybrid hasn't tested any other charge. The valence-band top is the perfect cell's highest level, moved by r²SCAN's step from its k-point to the true top, and the gap of 1.6 eV is HSE06's by our DFT code. These values leave out spin–orbit coupling, which narrows the ground state's gap by 0.02 eV.", "As the Fermi level rises through the gap, the defect's charge goes from +1 to −1. (+1/−1) lies 1.20 eV above the valence-band top and 0.38 eV below the conduction-band bottom. It takes more than one electron at once, but there the charge 0 lies 0.09 eV higher, so near that a negative U isn't shown.", "Counting from the valence-band top, the study from r²SCAN+rVV10's energies, in the same gap, has (+1/−1) at 1.05 eV.", "At a charge of +1, it has 4 S at 2.39 Å, where Sn had 4 S at 2.41 Å. At a charge of −1, it has 3 S at 2.47 Å, where Sn had 4 S at 2.41 Å (of which 1 S is now 3.32 Å away), and lies 0.4 Å off the site, and one S atom has moved 1.3 Å away from the defect's site."], "on_the_method": {"known_error": "Twenty donors' levels were 0.13 eV from measured ones on average, but the eight deeper than 0.1 eV were 0.3 off and the worst 1.2."}}, "run_times": {"this_property": ["Our DFT code, r²SCAN single point (16 atoms, 36 k-points): 19 s on 4 vCPUs (AMD EPYC).", "Our DFT code, r²SCAN single point (16 atoms, 96 k-points): 12 s on 16 vCPUs (AMD EPYC).", "Our DFT code, r²SCAN single point with band energies (16 atoms, 72 k-points, bands at 127 k-points): 30 s on 16 vCPUs (AMD EPYC).", "Our DFT code, r²SCAN single point with band energies, 2 runs (16 atoms): 30 s (54 k-points, bands at 4 k-points) and 36 s (72 k-points, bands at 5 k-points) on 4 vCPUs (AMD EPYC).", "Our DFT code, HSE06 single point (16 atoms, 54 k-points): 2.7 min on 32 vCPUs (AMD EPYC).", "Our DFT code, r²SCAN DFPT Γ-point phonons, permittivity and Born charges with their ground state (16 atoms, 72 k-points, 294-point k-mesh for the density and further k-points of its own for the field's response): 7.8 min on 16 vCPUs (AMD EPYC).", "pydefect, finite-size charge corrections, 18 runs: 2 to 3 s each on 4 vCPUs (AMD EPYC), summing to 40 s.", "Its runs, timed or not, include those on the perfect crystal, and the semilocal search for the defect's structures."]}}